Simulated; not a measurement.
{"property": "how strain changes a hop's barrier", "host": "bixbyite Sc2O3", "formula": "Sc2O3", "defect": "an interstitial Ni", "symbol": "Ni_i", "method": "Plane-wave PAW DFT, in a supercell of 160 sites with one k-point away from Γ, Gaussian smearing of 0.01 eV and no symmetry, at 0 K and without vibrations, dispersion or spin–orbit coupling. The starts are the lowest form and the highest saddle of the lowest path for long-range travel that a search with elastic bands had found in r²SCAN, without strain and with an older build. r²SCAN relaxed the atoms to 0.005 eV/Å without strain, and to 0.01 at each strain of the series. The saddle, to twice those forces, came from a minimum-mode search that tested its curvature and order once but not its ends, and was mostly followed by relaxations across that mode and our own Newton steps along it. HSE06 and PBEsol each moved the atoms again, without strain. Each method has its own lattice and elastic constants, and its cutoff's middle is 570 eV in r²SCAN, 510 eV in HSE06 and 510 eV in PBEsol. Each relaxed cell was searched for lower electronic states, with an open shell's net spin held. A strained one starts from the unstrained structure and magnetic order, so another form may come lower under strain. Dipoles come from the stress less the perfect supercell's, averaged over the defect's own symmetry. Charged formation energies have Kumagai and Oba's correction, with r²SCAN's static permittivity and its slope in the strain. Their dipoles take the band edge's own slope, in place of the program's estimated offset. A barrier is a plain difference of energies.", "known_error": "This kind missed its check against measurements. The main methods missed five measured migration volumes, all small, by 93% of their mean size on average. Only one was in a host with a gap, germanium, where r²SCAN has the right sign but over twice the size. No saddle's anisotropy was checked. A migration volume can depend on the supercell's size, mostly in oxides and Ge. In r²SCAN a larger supercell changed 13 of 77 migration volumes by over 10% and 0.5 Å³, with a median of 19% among those. Ten of them were among the 32 in oxides, and two among the five in Ge.", "definitions": "Strain and stress are positive in tension. The conventional cell's a lies along x and its b in the plane of x and y, and tensors are listed as xx, yy, zz, yz, xz and xy. The elastic dipole is minus the formation energy's slope in the strain, with the atoms' chemical potentials fixed. The relaxation volume is that energy's slope in the pressure, where 1 Å³ is 6.24 meV/GPa. It's the crystal's change of volume at a fixed number of sites. An atom's listed neighbours are only its nearest, and may leave out bonds that are over about a tenth longer. A charged defect's values depend on where its electrons go, and have the Fermi level tied to the valence band's top unless they name the conduction band. Where a strain splits either edge, dipoles and slopes take its mean. The barrier is the saddle's energy over the lowest form's, which needn't lie beside it, and leaves out the defect's formation. The migration dipole is the saddle's less the mean over the lowest form's orientations, and a positive migration volume means that pressure raises the barrier. Under biaxial strain the crystal is a film on the named plane with a free face, and under uniaxial stress a bar along the named direction with free sides, both by linear elasticity. Slopes are for the printed orientation under each equivalent plane or direction. The series takes at each sign the one that lowers the energy most, as if the defect could turn, and does so for the form and the saddle separately, so it gives the easiest copy of this hop, which needn't be enough for long-range travel. The barrier's slopes hold only while a strain splits the lowest form's orientations by less than kT.", "notes": ["Another form lay within 0.15 eV of the lowest, and could fall below it under strain.", "This charge needn't be the stable one at a given Fermi level.", "All the methods share a supercell and k-point that needn't have the host's symmetry. Where an unpaired electron has nearly equal orbitals to choose from, that can pick one or turn the dipole.", "In PBEsol the program doubted the state or energy of the saddle (changed_orbitals)."], "host_crystal": {"space_group": "Ia-3", "a_b_c_Å": {"r²SCAN": [9.834, 9.834, 9.834], "HSE06": [9.825, 9.825, 9.825], "PBEsol": [9.788, 9.788, 9.788]}, "volume_per_atom_Å3": {"r²SCAN": 11.89, "HSE06": 11.85, "PBEsol": 11.72}, "bulk_modulus_GPa": {"r²SCAN": 182, "HSE06": 182, "PBEsol": 179}, "elastic_constants_in_r²SCAN_GPa": {"C11": 288, "C12": 129, "C44": 93}, "band_gap_eV": {"r²SCAN": 4.44, "HSE06": 5.71, "PBEsol": 3.86}, "gap_under_pressure_meV_per_GPa": {"r²SCAN": 8.3, "HSE06": 8.1, "PBEsol": 6.1}}, "lowest_form": {"charge": 2, "net_spin_μB": 2, "structure_in_r²SCAN": {"point_group_within_0.04_Å": "-3", "in_words": "One Ni lies between the sites, with 6 O at 2.07 Å and 6 Sc at 2.64 Å. The largest moments, in μB, are 1.51 on Ni.", "nearest_atoms_Å": ["Ni 0.00 0.00 0.00", "O 1.15 -0.97 -1.42", "O -0.97 1.42 -1.15", "O -1.15 0.97 1.42", "O 0.97 -1.42 1.15", "O -1.42 -1.15 -0.97", "O 1.42 1.15 0.97", "Sc -0.01 2.62 0.34", "Sc 2.62 -0.34 0.01", "Sc 0.34 0.01 2.62", "Sc 0.01 -2.62 -0.34", "Sc -2.62 0.34 -0.01", "Sc -0.34 -0.01 -2.62"]}, "Bader_charges_and_volumes_in_r²SCAN": "Ni +1.09 e and 8.8 Å³; the perfect host's O -1.40 e and 14.1 Å³; the perfect host's Sc +2.10 e and 8.6 Å³", "elastic_dipole_eV": {"r²SCAN": [8.2, 8.2, 8.2, -1.4, -1.4, 1.4], "HSE06": [8.4, 8.4, 8.4, -1.3, -1.3, 1.3], "PBEsol": [7.9, 7.9, 7.9, -1.2, -1.2, 1.2]}, "relaxation_volume_Å3": {"r²SCAN": 7.2, "HSE06": 7.4, "PBEsol": 7.1}, "relaxation_volume_with_the_Fermi_level_at_the_conduction_band_Å3": {"r²SCAN": 9.9, "HSE06": 10.0, "PBEsol": 9.0}}, "saddle": {"charge": 2, "net_spin_μB": 2, "structure_in_r²SCAN": {"point_group_within_0.04_Å": "1", "in_words": "One Ni lies between the sites, with 3 O at 1.78 to 1.89 Å and 2 Sc at 2.47 to 2.52 Å. The host's other largest moves are Sc by 0.55 Å. The largest moments, in μB, are 1.45 on Ni, 0.17 on O, 0.14 on O and 0.10 on O.", "nearest_atoms_Å": ["Ni 0.00 0.00 0.00", "O -0.92 -1.43 0.53", "O 1.53 0.89 0.25", "O -0.41 0.81 -1.66", "Sc 0.69 -0.74 2.25", "Sc -2.18 -0.58 -1.14"]}, "Bader_charges_and_volumes_in_r²SCAN": "Ni +1.00 e and 10.2 Å³", "elastic_dipole_eV": {"r²SCAN": [13.4, 15.5, 11.1, -2.5, 3.2, 3.0], "HSE06": [13.9, 16.1, 10.9, -2.7, 3.5, 3.5], "PBEsol": [12.7, 14.1, 11.6, -1.9, 4.0, 3.3]}, "relaxation_volume_Å3": {"r²SCAN": 11.7, "HSE06": 12.0, "PBEsol": 11.4}, "relaxation_volume_with_the_Fermi_level_at_the_conduction_band_Å3": {"r²SCAN": 14.4, "HSE06": 14.6, "PBEsol": 13.4}}, "hop": {"largest_moves_between_its_ends": "Ni by (-1.2, 1.3, 1.2) Å", "barrier_eV": {"r²SCAN": 1.89, "HSE06": 1.94, "PBEsol": 1.61}, "migration_dipole_eV": {"r²SCAN": [5.2, 7.3, 2.8, -2.5, 3.2, 3.0], "HSE06": [5.4, 7.7, 2.4, -2.7, 3.5, 3.5], "PBEsol": [4.7, 6.1, 3.7, -1.9, 4.0, 3.3]}, "migration_volume_Å3": {"r²SCAN": 4.5, "HSE06": 4.5, "PBEsol": 4.3}, "slopes_of_the_barrier": {"meV_per_%_of_biaxial_strain": {"(0 0 1)": {"r²SCAN": -99, "HSE06": -109, "PBEsol": -75}, "(0 1 0)": {"r²SCAN": -15, "HSE06": -12, "PBEsol": -28}, "(1 0 0)": {"r²SCAN": -54, "HSE06": -54, "PBEsol": -55}}, "meV_per_%_of_strain_under_uniaxial_stress": {"[1 1 0]": {"r²SCAN": -75, "HSE06": -85, "PBEsol": -69}, "[1 -1 0]": {"r²SCAN": 0, "HSE06": 2, "PBEsol": 13}, "[1 0 -1]": {"r²SCAN": 34, "HSE06": 39, "PBEsol": 39}, "[1 0 1]": {"r²SCAN": -45, "HSE06": -48, "PBEsol": -61}, "[0 1 -1]": {"r²SCAN": -52, "HSE06": -54, "PBEsol": -44}, "[0 1 1]": {"r²SCAN": 11, "HSE06": 13, "PBEsol": 2}}}, "classical_rates_with_an_assumed_prefactor_of_1e13_per_s": {"at_400_°C": {"log10_of_hops_per_s": {"r²SCAN": -1.2, "HSE06": -1.6, "PBEsol": 0.9}, "factor_at_1_GPa_of_pressure": {"r²SCAN": 0.62, "HSE06": 0.61, "PBEsol": 0.63}, "range_of_the_methods_in_decades": 2.5}}}, "agreement_of_the_methods": "Each of the defect's volumes and slopes has 3 methods. Of the 14 that aren't close to zero, they differ on the sign of 1 (the uniaxial slope for the barrier on [1 -1 0]), and their range is a median 16% of the largest size. With r²SCAN in a supercell of 320 sites with its own shape and k-point, the migration volume is 4.4 Å³ against 4.5, which differs by 1% of the host's volume per atom. Its dipole's components change by up to 0.3 eV and its principal values by 0.4, of at most 9.4. The barrier there is 1.84 eV against 1.89, a change of 3%.", "series_in_r²SCAN": {"hydrostatic_pressure": {"volume_change_%": [-1.5, 0.0, 1.5], "pressure_GPa": [2.83, 0.0, -2.64], "lowest_form": {"mean_distance_from_Ni_to_its_6_nearest_O_Å": [2.067, 2.074, 2.08]}, "saddle": {"mean_distance_from_Ni_to_its_3_nearest_O_Å": [1.819, 1.821, 1.824]}, "barrier_eV": [1.966, 1.89, 1.814]}, "biaxial_strain_on_(0 0 1)_unless_another_is_named": {"strain_%": [-2.0, -1.0, 0.0, 1.0, 2.0], "stress_GPa": [-6.42, -3.11, 0.0, 2.92, 5.64], "volume_change_per_unit_strain": 1.1, "lowest_form": {"mean_distance_from_Ni_to_its_6_nearest_O_Å": [2.064, 2.069, 2.074, 2.078, 2.083]}, "saddle": {"plane": ["(0 1 0)", "(0 1 0)", null, "(0 0 1)", "(0 0 1)"], "mean_distance_from_Ni_to_its_3_nearest_O_Å": [1.835, 1.824, 1.821, 1.829, 1.841]}, "barrier_eV": [1.881, 1.897, 1.89, 1.783, 1.656]}, "uniaxial_stress_along_[1 1 0]_unless_another_is_named": {"strain_%": [-1.0, 0.0, 1.0], "stress_GPa": [-2.34, 0.0, 2.25], "volume_change_per_unit_strain": 0.42, "lowest_form": {"direction": ["[1 -1 0]", null, "[1 1 0]"], "mean_distance_from_Ni_to_its_6_nearest_O_Å": [2.069, 2.074, 2.073]}, "saddle": {"direction": ["[1 0 -1]", null, "[1 1 0]"], "mean_distance_from_Ni_to_its_3_nearest_O_Å": [1.822, 1.821, 1.826]}, "barrier_eV": [1.865, 1.89, 1.832]}}, "run_times": ["r²SCAN relaxation and search for lower states of the perfect supercell, in the DFT code (160 atoms): 311 s on 8 vCPUs (AMD EPYC).", "r²SCAN relaxation and search for lower states, in the DFT code (161 atoms): 378 s on 8 vCPUs (AMD EPYC 9755).", "r²SCAN relaxations and searches for lower states under strain of the perfect supercell, in the DFT code, 6 runs (160 atoms): 551 to 1,122 s each on 8 vCPUs (AMD EPYC).", "r²SCAN relaxations and searches for lower states under strain, in the DFT code (161 atoms): 3,132 s on 8 vCPUs (AMD EPYC 9755).", "r²SCAN saddle search and search for lower states, in the DFT code (161 atoms): 10,821 s on 8 vCPUs (AMD EPYC 9755).", "r²SCAN saddle searches and searches for lower states under strain, in the DFT code (161 atoms): 9,671 s on 8 vCPUs (AMD EPYC 9755).", "HSE06 relaxation and search for lower states of the perfect supercell, in the DFT code (160 atoms): 33 s on one H200.", "HSE06 relaxation and search for lower states, in the DFT code (161 atoms): 34 s on one H100.", "HSE06 saddle search and search for lower states, in the DFT code (161 atoms): 1,048 s on one H100.", "PBEsol relaxation and search for lower states of the perfect supercell, in the DFT code (160 atoms): 114 s on 8 vCPUs (AMD EPYC).", "PBEsol relaxation and search for lower states, in the DFT code (161 atoms): 244 s on 8 vCPUs (AMD EPYC 9755).", "PBEsol saddle search and search for lower states, in the DFT code (161 atoms): 3,027 s on 8 vCPUs (AMD EPYC 9755).", "r²SCAN relaxation and search for lower states of the perfect supercell, in the DFT code (320 atoms): 549 s on 32 vCPUs (AMD EPYC).", "r²SCAN relaxation and search for lower states, in the DFT code (321 atoms): 1,427 s on 32 vCPUs (Intel Xeon Platinum 8259CL).", "r²SCAN saddle search and search for lower states, in the DFT code (321 atoms): 3,091 s on 32 vCPUs (AMD EPYC 9755)."]}